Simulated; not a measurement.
{"material": "Tm on ZnS(110)", "family": "semiconductors under one contact", "design": {"semiconductor": "ZnS", "face": "(110)", "contact": "Tm"}, "name": "Tm on ZnS(110)", "semiconductor": "ZnS", "semiconductor_face": "(110)", "contact": "Tm", "contact_structure": "hcp", "contact_space_group": "P6_3/mmc", "spin": "none, so any magnetic order is left out", "terminating_element": null, "segregated_element": null, "method": "Periodic cells of alternating semiconductor and contact, each with two interfaces and its own orientation of the contact, which takes the strain. The learned potential PET-MAD chose each cell's endings and arrangement. Our DFT code then relaxed all but the semiconductor's middle in r²SCAN (PAW, 480 eV). A barrier joins r²SCAN's Fermi level to the bulk's HSE06 band edges through the electrostatic potential in that middle, with spin–orbit coupling in the valence edge. It and the interface energy are means of the cell's two interfaces. The interface energy is against the bulk semiconductor and the strained contact, whose strain energy is the learned potential's, at the chemical potentials given, which are in the middle of any range that is left free, and against the pure element for any added atoms. That with no reservoir has each cell at the potentials that favour it least, of those that the two crystals allow. A relaxation has settled once its forces are under 0.12 eV/Å and the next step promises under 0.03 eV, or once they are under 0.35 eV/Å and two steps have gained under 0.03 eV.", "check_against_measurements": {"summary": "The calculated electron barriers were compared with 84 published values, for cleanly laid metals and a few silicides on 16 semiconductors, and their difference between two semiconductors under one contact was 0.42 eV off (root mean square), or 0.38 eV without two partly finished cases. Diamond, SiC, GaN and ZnO were then set aside, as their barriers had been 0.6 to 1.2 eV off in separate checks of changing the contact, and on the other eleven it was 0.30 eV off, against 0.58 eV for predicting none, with barriers that were 0.16 eV too low on average, and nearly 0.4 eV on ZnS, ZnTe and CdTe. The difference between two contacts on one III–V crystal was worse than predicting none, and so was that between two nitrides or other such compounds on Si or Ge. On Ge, counting a later comparison, six of the seven contacts that were calculated under 0.35 eV measure 0.49 to 0.60. The ordered alloys, InAs, GaSb, AlSb, AlP, BP, BAs, BeTe, CdSe, the polar faces of CdS, compound contacts on any of these but Si and Ge, hole barriers, interface energies and the effect of changing the face are unchecked.", "properties": {"electron barrier": {"bar": "missed, with an error in a change of 0.42 eV, against a bar of 0.40 and 1.50 for predicting no change, once two partly finished cases are counted", "least_change_taken_as_resolved": "0.45 eV"}}, "failed": {"a barrier's change between two contacts on one III–V crystal": "an error in a change of 0.22 eV, against a bar of 0.40 and 0.17 for predicting no change", "a barrier's change between two nitrides or other such compounds on Si or Ge": "an error in a change of 0.36 eV, against a bar of 0.40 and 0.26 for predicting no change"}}, "known_limit": "Where our DFT code holds a lanthanide's 4f shell in the core, it uses pslibrary's PAW files with an added f projector. That projector was set by agreement with VASP, so a repeat in VASP isn't wholly independent.", "notes": ["the 4f electrons of Tm are held in the core, as for a trivalent atom", "every interface is clean and at 0 K; the search lets the outer 3 to 4 Å of each crystal mix, which for a reactive metal can take up most or all of the contact, as that may be only 11 Å thick", "the search is short and can miss the lowest arrangement, and the barriers have no image lowering or band bending", "the k-mesh is shifted to leave out the zone's centre, so states at a band's very edge aren't sampled; a negative barrier means that the Fermi level lies in the band, and its size is rough", "VASP supplied the band edges' small steps from the k-mesh to the true extrema, and the spin–orbit shift", "the learned potential was given Y in place of Tm"], "caution": "Some of these results are doubtful; see the notes after them.", "electron_barrier_eV": 0.58, "hole_barrier_eV": 2.78, "hse06_band_gap_eV": 3.36, "interface_energy_J_per_m2": -2.99, "interface_energy_with_no_reservoir_J_per_m2": -2.45, "values_are": "means over the cells", "cells_without_a_result": 0, "barrier_standard_error_eV": 0.14, "barrier_standard_error_is": "from the 0.14 eV by which such a contact's cells usually scatter", "chemical_potentials_against_the_elements_eV": {"Zn": -0.98, "S": -0.98, "Tm": 0.0}, "cells": [{"contact_face": "(10-10)", "contact_strains_percent": [6.0, -1.1], "area_angstrom2": 102.6, "formula": "S76Tm44Zn69", "electron_barrier_eV": 0.58, "hole_barrier_eV": 2.78, "interface_energy_J_per_m2": -2.99, "k_mesh": [4, 2, 1], "largest_force_eV_per_angstrom": 0.08, "relaxation_settled": true, "thickest_mixed_layer_angstrom": 7.9, "contact_atoms": 44, "contact_atoms_over_3.6_angstrom_from_the_semiconductors": 4, "structure_from_the_learned_potential": {"lattice_angstrom": [[3.81, 5.388, 0.0], [-11.43, 10.776, 0.0], [-3.836, 4.851, 40.645]], "species": ["Tm", "Tm", "Tm", "Tm", "Tm", "Tm", "Tm", "Tm", "Tm", "Tm", "S", "S", "S", "S", "Zn", "S", "S", "Tm", "S", "S", "Tm", "Tm", "Tm", "Zn", "Zn", "Zn", "Tm", "S", "S", "Zn", "S", "Zn", "Zn", "S", "S", "S", "S", "Zn", "Zn", "Zn", "S", "S", "Zn", "Zn", "Zn", "Zn", "Zn", "Zn", "S", "S", "Zn", "S", "S", "S", "S", "S", "S", "S", "S", "Zn", "Zn", "Zn", "Zn", "Zn", "S", "S", "S", "S", "S", "Zn", "Zn", "Zn", "Zn", "Zn", "S", "S", "S", "S", "S", "Zn", "Zn", "Zn", "Zn", "Zn", "S", "S", "S", "S", "S", "Zn", "Zn", "Zn", "Zn", "Zn", "S", "S", "S", "S", "S", "Zn", "Zn", "Zn", "Zn", "Zn", "S", "S", "S", "S", "S", "Zn", "Zn", "Zn", "Zn", "Zn", "S", "S", "S", "S", "S", "Zn", "Zn", "Zn", "Zn", "Zn", "S", "S", "S", "S", "Zn", "Zn", "Zn", "S", "Zn", "Zn", "Zn", "Zn", "Zn", "S", "Zn", "S", "S", "S", "S", "Tm", "S", "Zn", "S", "Tm", "S", "Tm", "Tm", "S", "Zn", "Tm", "S", "Tm", "Tm", "S", "Tm", "Zn", "S", "S", "Zn", "Tm", "Zn", "Tm", "Tm", "S", "Zn", "Tm", "Tm", "Tm", "Tm", "Tm", "Zn", "Tm", "Zn", "Tm", "Tm", "Tm", "Tm", "Tm", "Tm", "Tm", "Tm", "Tm", "Tm", "Tm", "Tm"], "cartesian_positions_angstrom": [[-9.464, 9.822, -17.641], [0.302, 2.333, -17.53], [-4.617, 11.73, -17.764], [-1.391, 5.718, -17.519], [-2.529, 8.894, -18.041], [-7.828, 12.663, -15.923], [-3.077, 2.909, -15.911], [-6.211, 8.909, -15.999], [2.103, 5.025, -16.031], [-4.954, 5.694, -15.545], [-0.528, 3.98, -15.579], [-5.102, 13.406, -15.668], [-10.373, 11.327, -15.581], [-3.656, 9.957, -15.718], [-2.376, 7.632, -15.432], [-6.976, 10.736, -14.246], [1.301, 6.617, -13.799], [-1.331, 5.594, -13.639], [-3.789, 4.515, -13.436], [-5.922, 7.388, -13.708], [0.129, 2.154, -13.635], [-4.451, 11.504, -13.741], [-9.361, 9.705, -13.554], [-7.176, 12.606, -12.872], [2.765, 3.612, -13.453], [-2.355, 8.278, -12.885], [-3.039, 2.677, -11.666], [-11.295, 10.665, -11.986], [-0.637, 3.899, -11.593], [-5.749, 8.339, -11.558], [-3.883, 9.727, -11.689], [-9.183, 12.924, -11.41], [-5.51, 13.075, -11.246], [-7.806, 9.416, -11.251], [-1.772, 6.911, -9.766], [1.72, 6.626, -9.555], [-5.693, 6.853, -9.678], [-0.16, 5.211, -9.571], [-0.047, 0.11, -9.628], [-3.713, 10.743, -9.573], [-5.704, 11.992, -9.288], [-9.531, 12.131, -9.314], [-7.675, 10.736, -9.352], [-3.705, 5.875, -9.222], [-1.835, 8.092, -7.708], [-1.952, 2.605, -7.646], [-5.698, 8.097, -7.641], [-5.742, 13.492, -7.509], [-7.622, 14.87, -7.714], [-0.076, 3.981, -7.634], [-9.521, 13.558, -7.508], [-3.764, 4.126, -7.736], [-3.753, 9.41, -7.675], [-7.621, 9.38, -7.51], [-5.705, 12.098, -5.675], [-1.887, 6.773, -5.777], [-5.691, 6.73, -5.752], [-9.532, 12.126, -5.694], [1.873, 6.715, -5.724], [-7.62, 10.792, -5.66], [-3.782, 5.398, -5.702], [-3.788, 10.758, -5.726], [-0.009, -0.003, -5.725], [-0.03, 5.364, -5.72], [-7.62, 9.429, -3.81], [-3.81, 4.041, -3.81], [-3.81, 9.429, -3.81], [-7.62, 14.817, -3.81], [0.0, 4.041, -3.81], [-5.715, 13.47, -3.81], [-1.905, 8.082, -3.81], [-5.715, 8.082, -3.81], [1.905, 2.694, -3.81], [-1.905, 2.694, -3.81], [-5.715, 12.123, -1.905], [-1.905, 6.735, -1.905], [-5.715, 6.735, -1.905], [-9.525, 12.123, -1.905], [1.905, 6.735, -1.905], [-7.62, 10.776, -1.905], [-3.81, 5.388, -1.905], [-3.81, 10.776, -1.905], [0.0, 0.0, -1.905], [0.0, 5.388, -1.905], [-7.62, 9.429, 0.0], [-3.81, 4.041, 0.0], [-3.81, 9.429, 0.0], [-7.62, 14.817, 0.0], [0.0, 4.041, 0.0], [-5.715, 13.47, 0.0], [-1.905, 8.082, 0.0], [-5.715, 8.082, 0.0], [1.905, 2.694, 0.0], [-1.905, 2.694, 0.0], [-5.715, 12.123, 1.905], [-1.905, 6.735, 1.905], [-5.715, 6.735, 1.905], [-9.525, 12.123, 1.905], [1.905, 6.735, 1.905], [-7.62, 10.776, 1.905], [-3.81, 5.388, 1.905], [-3.81, 10.776, 1.905], [0.0, 0.0, 1.905], [0.0, 5.388, 1.905], [-7.62, 9.429, 3.81], [-3.81, 4.041, 3.81], [-3.81, 9.429, 3.81], [-7.62, 14.817, 3.81], [0.0, 4.041, 3.81], [-5.715, 13.47, 3.81], [-1.905, 8.082, 3.81], [-5.715, 8.082, 3.81], [1.905, 2.694, 3.81], [-1.905, 2.694, 3.81], [-5.775, 12.094, 5.785], [-1.898, 6.782, 5.742], [-5.752, 6.711, 5.743], [-9.478, 12.142, 5.742], [1.946, 6.743, 5.697], [-7.642, 10.681, 5.791], [-3.81, 5.432, 5.677], [-3.864, 10.785, 5.685], [0.062, 0.009, 5.689], [0.009, 5.467, 5.614], [0.016, 4.102, 7.475], [-3.859, 9.344, 7.524], [-7.511, 14.878, 7.623], [-3.769, 4.11, 7.626], [-9.452, 13.617, 7.54], [-1.874, 2.771, 7.52], [-1.888, 8.15, 7.639], [-7.682, 9.291, 7.77], [-5.753, 7.954, 7.695], [-5.754, 13.277, 7.797], [0.052, 5.508, 9.222], [-11.381, 11.04, 9.391], [-3.561, 5.465, 9.441], [1.933, 6.897, 9.465], [-4.305, 9.995, 9.655], [-1.748, 6.957, 9.648], [-9.635, 12.613, 9.611], [-5.764, 11.808, 9.807], [-5.404, 6.825, 9.804], [-8.145, 10.521, 10.167], [-6.854, 14.985, 11.086], [-2.46, 10.013, 11.2], [0.078, 4.63, 11.372], [0.677, 7.229, 11.842], [-3.476, 4.564, 11.768], [-3.43, 7.423, 11.941], [2.224, 3.292, 12.016], [-7.192, 8.962, 12.178], [-6.293, 6.838, 12.12], [-5.276, 11.014, 12.486], [-7.978, 11.842, 12.708], [-1.365, 4.504, 13.606], [-9.652, 9.852, 13.518], [-1.279, 7.232, 13.761], [-1.493, 10.035, 13.998], [-0.66, 1.66, 13.833], [-4.073, 9.125, 14.108], [-5.304, 12.764, 14.665], [2.803, 4.707, 14.634], [-6.46, 8.051, 14.716], [0.874, 3.36, 15.056], [-7.957, 12.569, 15.33], [0.804, 7.006, 15.637], [-3.109, 4.42, 15.678], [-7.052, 10.529, 17.485], [-3.052, 7.172, 16.005], [-4.409, 10.657, 16.349], [-5.447, 14.188, 17.035], [0.329, 0.932, 16.574], [-0.838, 4.269, 17.272], [2.211, 4.244, 17.277], [-4.963, 4.343, 17.691], [-0.728, 6.975, 18.441], [-6.155, 7.6, 18.058], [-8.886, 12.59, 18.778], [-3.795, 8.776, 19.86], [-5.443, 11.883, 19.636], [-7.136, 15.201, 19.744], [2.171, 7.116, 19.503], [1.057, 10.805, 20.001], [-2.268, 11.429, 21.336], [-3.622, 14.665, 20.732], [-9.152, 11.929, 21.893], [0.66, 4.17, 20.692], [-0.726, 7.942, 21.35]]}, "structure_relaxed_in_r2scan": {"lattice_angstrom": [[3.81, 5.388, 0.0], [-11.43, 10.776, 0.0], [-3.852, 4.688, 39.957]], "species": ["Tm", "Tm", "Tm", "Tm", "Tm", "Tm", "Tm", "Tm", "Tm", "Tm", "S", "S", "S", "S", "Zn", "S", "S", "Tm", "S", "S", "Tm", "Tm", "Tm", "Zn", "Zn", "Zn", "Tm", "S", "S", "Zn", "S", "Zn", "Zn", "S", "S", "S", "S", "Zn", "Zn", "Zn", "S", "S", "Zn", "Zn", "Zn", "Zn", "Zn", "Zn", "S", "S", "Zn", "S", "S", "S", "S", "S", "S", "S", "S", "Zn", "Zn", "Zn", "Zn", "Zn", "S", "S", "S", "S", "S", "Zn", "Zn", "Zn", "Zn", "Zn", "S", "S", "S", "S", "S", "Zn", "Zn", "Zn", "Zn", "Zn", "S", "S", "S", "S", "S", "Zn", "Zn", "Zn", "Zn", "Zn", "S", "S", "S", "S", "S", "Zn", "Zn", "Zn", "Zn", "Zn", "S", "S", "S", "S", "S", "Zn", "Zn", "Zn", "Zn", "Zn", "S", "S", "S", "S", "S", "Zn", "Zn", "Zn", "Zn", "Zn", "S", "S", "S", "S", "Zn", "Zn", "Zn", "S", "Zn", "Zn", "Zn", "Zn", "Zn", "S", "Zn", "S", "S", "S", "S", "Tm", "S", "Zn", "S", "Tm", "S", "Tm", "Tm", "S", "Zn", "Tm", "S", "Tm", "Tm", "S", "Tm", "Zn", "S", "S", "Zn", "Tm", "Zn", "Tm", "Tm", "S", "Zn", "Tm", "Tm", "Tm", "Tm", "Tm", "Zn", "Tm", "Zn", "Tm", "Tm", "Tm", "Tm", "Tm", "Tm", "Tm", "Tm", "Tm", "Tm", "Tm", "Tm"], "cartesian_positions_angstrom": [[-9.504, 9.751, -17.465], [0.318, 2.29, -17.355], [-4.472, 11.739, -17.557], [-1.358, 5.718, -17.417], [-2.507, 8.861, -17.988], [-7.791, 12.571, -15.945], [-3.07, 2.86, -15.913], [-6.181, 8.884, -15.892], [2.101, 5.005, -15.967], [-4.958, 5.644, -15.476], [-0.55, 3.961, -15.494], [-5.079, 13.372, -15.512], [-10.343, 11.288, -15.428], [-3.612, 9.917, -15.654], [-2.499, 7.592, -15.442], [-6.96, 10.717, -14.192], [1.304, 6.594, -13.81], [-1.308, 5.593, -13.615], [-3.743, 4.455, -13.51], [-5.923, 7.322, -13.661], [0.05, 2.132, -13.62], [-4.403, 11.419, -13.728], [-9.334, 9.675, -13.482], [-7.074, 12.584, -12.835], [2.764, 3.505, -13.494], [-2.231, 8.205, -12.76], [-3.064, 2.634, -11.763], [-11.268, 10.671, -11.994], [-0.754, 3.928, -11.605], [-5.742, 8.33, -11.572], [-3.847, 9.68, -11.678], [-9.267, 12.865, -11.56], [-5.311, 12.964, -11.288], [-7.767, 9.447, -11.229], [-1.826, 6.879, -9.676], [1.678, 6.64, -9.587], [-5.716, 6.834, -9.648], [-0.2, 5.201, -9.6], [-0.047, 0.179, -9.681], [-3.741, 10.724, -9.584], [-5.699, 12.001, -9.276], [-9.515, 12.184, -9.37], [-7.678, 10.778, -9.371], [-3.746, 5.847, -9.172], [-1.864, 8.077, -7.685], [-1.967, 2.588, -7.678], [-5.724, 8.102, -7.649], [-5.749, 13.517, -7.546], [-7.621, 14.911, -7.73], [-0.086, 3.973, -7.638], [-9.506, 13.574, -7.554], [-3.791, 4.095, -7.686], [-3.774, 9.411, -7.651], [-7.629, 9.403, -7.51], [-5.716, 12.12, -5.676], [-1.896, 6.758, -5.74], [-5.705, 6.734, -5.738], [-9.528, 12.148, -5.702], [1.869, 6.713, -5.722], [-7.624, 10.805, -5.674], [-3.798, 5.397, -5.704], [-3.806, 10.769, -5.738], [-0.002, 0.007, -5.749], [-0.035, 5.358, -5.743], [-7.62, 9.429, -3.81], [-3.81, 4.041, -3.81], [-3.81, 9.429, -3.81], [-7.62, 14.817, -3.81], [0.0, 4.041, -3.81], [-5.715, 13.47, -3.81], [-1.905, 8.082, -3.81], [-5.715, 8.082, -3.81], [1.905, 2.694, -3.81], [-1.905, 2.694, -3.81], [-5.715, 12.123, -1.905], [-1.905, 6.735, -1.905], [-5.715, 6.735, -1.905], [-9.525, 12.123, -1.905], [1.905, 6.735, -1.905], [-7.62, 10.776, -1.905], [-3.81, 5.388, -1.905], [-3.81, 10.776, -1.905], [0.0, 0.0, -1.905], [0.0, 5.388, -1.905], [-7.62, 9.429, 0.0], [-3.81, 4.041, 0.0], [-3.81, 9.429, 0.0], [-7.62, 14.817, 0.0], [0.0, 4.041, 0.0], [-5.715, 13.47, 0.0], [-1.905, 8.082, 0.0], [-5.715, 8.082, 0.0], [1.905, 2.694, 0.0], [-1.905, 2.694, 0.0], [-5.715, 12.123, 1.905], [-1.905, 6.735, 1.905], [-5.715, 6.735, 1.905], [-9.525, 12.123, 1.905], [1.905, 6.735, 1.905], [-7.62, 10.776, 1.905], [-3.81, 5.388, 1.905], [-3.81, 10.776, 1.905], [0.0, 0.0, 1.905], [0.0, 5.388, 1.905], [-7.62, 9.429, 3.81], [-3.81, 4.041, 3.81], [-3.81, 9.429, 3.81], [-7.62, 14.817, 3.81], [0.0, 4.041, 3.81], [-5.715, 13.47, 3.81], [-1.905, 8.082, 3.81], [-5.715, 8.082, 3.81], [1.905, 2.694, 3.81], [-1.905, 2.694, 3.81], [-5.782, 12.098, 5.784], [-1.9, 6.795, 5.741], [-5.765, 6.721, 5.74], [-9.479, 12.138, 5.748], [1.945, 6.747, 5.691], [-7.644, 10.667, 5.834], [-3.816, 5.446, 5.692], [-3.874, 10.775, 5.726], [0.055, 0.002, 5.719], [0.004, 5.476, 5.628], [0.026, 4.1, 7.474], [-3.879, 9.364, 7.568], [-7.532, 14.903, 7.663], [-3.768, 4.126, 7.622], [-9.445, 13.601, 7.578], [-1.879, 2.778, 7.531], [-1.902, 8.185, 7.655], [-7.699, 9.282, 7.81], [-5.751, 7.934, 7.748], [-5.783, 13.265, 7.838], [0.061, 5.493, 9.238], [-11.398, 11.077, 9.481], [-3.555, 5.456, 9.488], [1.917, 6.938, 9.467], [-4.416, 9.915, 9.764], [-1.736, 6.977, 9.636], [-9.624, 12.602, 9.642], [-5.848, 11.801, 9.771], [-5.425, 6.771, 9.803], [-8.155, 10.513, 10.21], [-6.858, 15.011, 11.154], [-2.5, 9.939, 11.217], [0.238, 4.756, 11.402], [0.438, 7.426, 11.699], [-3.304, 4.706, 11.781], [-3.471, 7.498, 11.916], [2.255, 3.296, 12.034], [-7.155, 8.958, 12.151], [-6.3, 6.766, 12.144], [-5.345, 11.04, 12.443], [-8.003, 11.816, 12.634], [-1.311, 4.538, 13.523], [-9.594, 9.864, 13.549], [-1.314, 7.242, 13.697], [-1.453, 10.015, 13.858], [-0.738, 1.699, 13.808], [-4.064, 9.176, 13.975], [-5.274, 12.79, 14.562], [2.817, 4.73, 14.578], [-6.423, 8.026, 14.643], [0.906, 3.288, 14.889], [-7.904, 12.621, 15.176], [0.784, 7.056, 15.516], [-3.075, 4.452, 15.544], [-7.015, 10.419, 16.98], [-3.053, 7.175, 15.895], [-4.299, 10.632, 16.18], [-5.45, 14.123, 17.01], [0.362, 0.922, 16.493], [-0.736, 4.245, 17.064], [2.258, 4.084, 17.105], [-4.974, 4.356, 17.488], [-0.812, 6.965, 18.112], [-6.156, 7.594, 17.795], [-8.546, 12.416, 18.5], [-3.756, 8.56, 19.456], [-5.384, 11.629, 19.282], [-7.298, 15.367, 19.439], [2.004, 7.181, 19.309], [1.116, 10.754, 19.713], [-2.262, 11.319, 20.807], [-3.644, 14.487, 20.344], [-8.989, 11.734, 21.511], [0.769, 4.047, 20.374], [-0.832, 7.97, 20.916]]}}], "notes_on_the_results": {"notes": ["in cell 1 the two interfaces together are rich in the semiconductor's anions, as the search could choose among a face's endings and add atoms; a real contact with fewer to draw on could have another barrier", "in its cell the two crystals have mixed, so the interface isn't abrupt: the barrier there is that of the mixed layer found, and not of the contact's own crystal and face, and the interface energy includes the heat of that reaction, as far as this thin cell and short search let it go", "the search could add or remove atoms at the chemical potentials given, as if from a reservoir, and the interface energy includes what that gained; had the two crystals been their only source, with pure elements left over, the same cells would give −2.45 J/m², or less if those elements reacted in turn", "the learned potential has this contact's own cell up to 4% from r²SCAN's, so its choice of cells, and the strain energy that the interface energy rests on, are less sure", "the calculated gap is 0.2 to 0.4 eV narrower than the measured one"]}, "run_times": ["structure search with the learned potential PET-MAD (189 atoms): 1,124 s on 16 vCPUs (AMD EPYC).", "r²SCAN relaxation in our DFT code (189 atoms): 636 s on 16 vCPUs (Intel Xeon).", "r²SCAN single point in our DFT code (189 atoms): 307 s on 60 vCPUs (AMD EPYC)."]}